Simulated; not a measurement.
{"material": "amorphous SiO₂/largely crystalline HfO₂ with an oxide layer of Nd", "family": "dipole layers between amorphous silica and largely crystalline hafnia", "design": {"dopant": "Nd", "codopant": null, "share": 50}, "added_cations_1e14_per_cm2": {"Nd": 7.26}, "method": "Learned potentials made this structure. NEP89 quenched the two films, and PET-MAD relaxed them, and then, with every mass set to 25 u, melted the middle of the stack at 5000 K, held it at 3200 K for 4.5 ps, cooled it to 1400 K in 9 ps and then to 100 K, and relaxed it. r²SCAN in our DFT code at 500 eV (PAW, Γ point, dipole correction) then relaxed it for up to 12 steps, towards 0.12 eV/Å. Atoms tagged 0 stayed where the potentials put them, and those tagged 2 moved as one body. The undoped stacks' and crystalline oxides' values were calculated beforehand in our DFT code, with the same PAW files. A threshold shift is the vacuum step of a blank, which is the same stack with a layer of HfO₂, less this stack's. The learned potential is poor for open 4f shells, so it melted La in place of Nd, and only the DFT relaxation tells the two apart. There Nd is trivalent, with its 4f electrons held in the core, so their levels are left out of the gap.", "check_against_measurements": "This method missed its check: for six elements, differences between mean shifts were 0.32 V off, where 0.25 was allowed and predicting no change gives 0.44. That supports a large change's direction, and not its size. The other quantities are unchecked. No measured shift was compared for Nd.", "limits": "There is no silicon channel, gate metal or fixed charge, and the layer was put at the interface by hand. The potentials have no explicit long-range electrostatics. PET-MAD's energies favour large dipoles more than r²SCAN's do, so it probably exaggerates differences between layers. The slab's free faces can set its gap. The melt's height is fixed by an assumed volume for each oxide, which the added thickness mostly repeats.", "note": "This is one small glass. Its step scatters from glass to glass by 0.6 to 1.2 V, depending on the layer, so only the mean of many is a prediction. A state's shares are as our DFT code divides it among the atoms, and another division would give other shares.", "caution": "Some of these results are doubtful; see the notes after them.", "zero_of_the_shifts": "The blank only adds HfO₂ to HfO₂, which should shift nothing, yet its vacuum step lies 0.26 ± 0.05 V from that of the stack with no layer, for an unknown cause. So the zero of these shifts is unsure by about that much, and those from the blank were mostly more negative than the measured ones.", "threshold_shift_of_all_cells_V": {"mean": -0.508, "standard_error": 0.069, "cells": 127, "mean_from_the_stack_with_no_layer": -0.242}, "r2SCAN": {"vacuum_step_hafnia_less_silica_eV": -0.224, "slab_gap_eV": 4.079, "highest_filled_state_shares": {"O": 0.94, "Si": 0.0, "Hf": 0.06, "Nd": 0.0}, "lowest_empty_state_shares": {"O": 0.63, "Si": 0.1, "Hf": 0.01, "Nd": 0.25}, "threshold_shift_V": -0.543, "largest_force_left_eV_per_angstrom": 0.305, "dopants": {"Nd": {"effective_coordination_number": 5.49, "oxygen_bond_angstrom": 2.406, "share_of_its_oxygens_on_Si": 0.53, "share_of_its_oxygens_on_Hf": 0.56}}, "Si_O_Si_bridges": 38, "oxygens_on_one_Si": 20, "O_O_bonds": 0}, "structure_from_the_learned_potentials": {"cell_angstrom": [10.5, 10.5, 30.0], "elements": "O Si Si O O Si Si O O Si O O O O O O Si Si O O O O O Si O O O O O Si O O Si Si Si O O O O O Si O Si O O Si O Si O O O O O O Si Si Si O Si O Si O O O O O Si Si Si O O O O O Hf O O O O O Hf O Hf O Hf O O O O Hf O O O O O Hf O Hf Hf O Hf O O Hf Hf O O O O Hf O O Hf O O Hf Hf O Hf Hf O Hf Hf O O O Hf O O O O Hf O Hf O O Hf Hf O O O O O O Nd Nd Nd Nd Nd Nd O O O O O Nd Nd O O O O O O O", "tags": "10001001011011011111001100001111101001110010110010011001110010110010011122221221212122121122222112222121121211221221121211111121211221122211111111111111111111111111", "positions_angstrom": [[3.958, 0.129, 13.984], [0.858, 0.258, 6.832], [0.683, 7.931, 6.484], [0.767, 7.976, 8.115], [6.673, 4.208, 16.328], [5.648, 7.048, 6.739], [1.409, 3.101, 6.897], [8.204, 9.557, 16.023], [6.904, 7.275, 5.687], [4.797, 9.545, 13.192], [10.137, 9.492, 12.832], [8.52, 2.298, 8.36], [6.045, 7.863, 16.468], [7.814, 1.486, 14.953], [2.857, 6.079, 8.204], [3.877, 8.515, 12.321], [7.573, 0.565, 16.298], [7.63, 4.46, 17.633], [8.029, 9.985, 11.521], [1.912, 8.886, 10.447], [10.346, 3.455, 6.639], [1.143, 9.414, 5.95], [2.928, 1.767, 10.639], [9.424, 9.154, 11.436], [4.306, 6.373, 6.083], [8.108, 4.556, 7.138], [7.948, 8.412, 7.771], [8.141, 2.042, 5.887], [0.571, 2.901, 10.912], [7.632, 2.579, 9.695], [10.024, 9.556, 9.978], [0.68, 6.033, 9.912], [6.326, 7.405, 14.895], [8.178, 8.204, 6.151], [6.65, 10.455, 10.867], [1.36, 10.481, 8.355], [1.685, 6.778, 5.956], [5.533, 0.01, 12.03], [6.271, 9.352, 9.752], [1.668, 7.249, 12.765], [8.206, 0.493, 6.44], [6.148, 6.028, 7.887], [1.82, 3.724, 14.811], [6.993, 0.261, 7.535], [1.355, 2.221, 15.277], [2.526, 7.951, 11.618], [1.627, 2.932, 8.484], [8.802, 3.104, 6.963], [8.503, 2.732, 11.026], [5.395, 8.51, 7.468], [6.852, 3.969, 9.389], [9.57, 4.986, 11.699], [3.172, 6.7, 10.736], [9.749, 0.4, 6.954], [2.838, 5.842, 6.61], [1.959, 2.876, 10.068], [9.655, 6.121, 10.528], [7.759, 6.768, 14.527], [6.639, 9.308, 8.204], [1.596, 1.596, 6.264], [9.801, 3.347, 11.785], [2.412, 4.269, 6.324], [5.147, 6.272, 14.676], [6.61, 1.395, 10.123], [9.667, 7.594, 5.961], [8.064, 9.692, 5.445], [2.293, 5.786, 9.702], [0.899, 9.18, 9.206], [7.376, 5.182, 8.456], [8.529, 5.935, 9.364], [2.319, 3.742, 13.247], [2.702, 4.336, 10.301], [4.648, 6.554, 22.743], [4.318, 8.303, 24.554], [3.17, 10.054, 24.128], [7.127, 4.804, 24.508], [0.587, 4.879, 20.986], [9.572, 8.307, 24.551], [7.17, 10.057, 22.548], [0.795, 4.95, 15.162], [0.506, 1.304, 23.022], [9.851, 7.065, 16.614], [5.763, 4.803, 23.03], [9.848, 2.795, 19.613], [3.173, 3.054, 24.126], [1.875, 4.809, 24.504], [3.114, 4.373, 20.375], [7.176, 6.548, 22.546], [9.184, 4.391, 17.213], [6.511, 10.166, 20.34], [4.646, 3.054, 22.735], [4.644, 10.057, 22.744], [9.897, 6.558, 22.738], [1.874, 1.304, 24.494], [9.571, 4.809, 24.555], [2.365, 10.496, 20.207], [4.819, 6.651, 19.091], [8.426, 6.554, 24.131], [5.761, 1.306, 23.033], [9.569, 1.3, 24.55], [8.424, 3.055, 24.136], [0.686, 9.26, 15.515], [1.92, 3.058, 22.542], [4.696, 3.206, 20.032], [8.435, 8.142, 17.63], [7.176, 3.055, 22.55], [2.18, 6.791, 17.018], [9.896, 3.058, 22.746], [0.768, 1.156, 20.86], [9.797, 0.764, 18.948], [9.89, 10.054, 22.733], [7.13, 8.304, 24.5], [0.496, 5.314, 17.239], [1.92, 10.051, 22.541], [1.925, 6.554, 22.542], [1.387, 3.189, 20.168], [6.597, 6.465, 20.125], [4.315, 1.309, 24.554], [9.838, 6.562, 20.507], [3.173, 6.553, 24.129], [7.236, 5.986, 18.125], [8.089, 3.085, 20.529], [5.111, 9.457, 17.533], [4.62, 10.186, 19.374], [3.227, 3.967, 15.632], [8.691, 1.184, 17.348], [0.511, 4.808, 23.027], [6.979, 9.406, 18.536], [1.877, 8.306, 24.498], [8.335, 7.592, 19.697], [8.37, 5.071, 20.623], [8.424, 10.053, 24.13], [7.127, 1.308, 24.509], [1.47, 8.679, 17.329], [5.971, 8.28, 20.955], [4.317, 4.8, 24.549], [0.51, 8.308, 23.023], [5.759, 8.305, 23.03], [2.307, 8.764, 19.261], [5.852, 1.587, 20.874], [1.351, 0.598, 18.433], [5.806, 4.712, 20.912], [8.268, 0.809, 20.244], [9.981, 9.271, 18.242], [4.529, 5.533, 17.012], [3.935, 1.986, 12.639], [3.867, 5.469, 13.0], [10.141, 0.678, 14.617], [7.426, 3.783, 14.269], [2.669, 6.662, 20.252], [5.421, 3.741, 13.038], [5.931, 8.687, 13.935], [3.106, 1.865, 19.919], [5.966, 0.529, 16.659], [3.243, 9.668, 16.884], [10.253, 7.414, 14.32], [2.976, 1.918, 17.16], [4.508, 3.391, 18.1], [1.506, 3.737, 18.159], [9.666, 2.875, 13.302], [0.484, 6.387, 18.926], [9.34, 7.501, 11.352], [7.15, 3.411, 18.824], [0.497, 8.099, 21.023]]}, "structure_after_r2SCAN": {"cell_angstrom": [10.5, 10.5, 30.0], "elements": "O Si Si O O Si Si O O Si O O O O O O Si Si O O O O O Si O O O O O Si O O Si Si Si O O O O O Si O Si O O Si O Si O O O O O O Si Si Si O Si O Si O O O O O Si Si Si O O O O O Hf O O O O O Hf O Hf O Hf O O O O Hf O O O O O Hf O Hf Hf O Hf O O Hf Hf O O O O Hf O O Hf O O Hf Hf O Hf Hf O Hf Hf O O O Hf O O O O Hf O Hf O O Hf Hf O O O O O O Nd Nd Nd Nd Nd Nd O O O O O Nd Nd O O O O O O O", "tags": "10001001011011011111001100001111101001110010110010011001110010110010011122221221212122121122222112222121121211221221121211111121211221122211111111111111111111111111", "positions_angstrom": [[3.948, 0.207, 13.933], [0.858, 0.258, 6.832], [0.683, 7.931, 6.484], [0.767, 7.976, 8.115], [6.916, 4.037, 15.928], [5.648, 7.048, 6.739], [1.409, 3.101, 6.897], [8.424, 9.665, 15.619], [6.904, 7.275, 5.687], [4.798, 9.623, 13.148], [10.187, 9.569, 12.731], [8.52, 2.298, 8.36], [6.432, 7.846, 16.235], [7.778, 1.447, 14.592], [2.857, 6.079, 8.204], [3.901, 8.576, 12.272], [7.625, 0.583, 15.98], [7.663, 4.312, 17.338], [7.996, 9.944, 11.494], [1.91, 8.849, 10.427], [10.346, 3.455, 6.639], [1.143, 9.414, 5.95], [2.946, 1.715, 10.561], [9.417, 9.178, 11.386], [4.306, 6.373, 6.083], [8.108, 4.556, 7.138], [7.948, 8.412, 7.771], [8.141, 2.042, 5.887], [0.569, 2.862, 10.804], [7.644, 2.591, 9.701], [10.007, 9.583, 9.928], [0.716, 6.024, 9.888], [6.546, 7.477, 14.63], [8.178, 8.204, 6.151], [6.634, 10.463, 10.847], [1.36, 10.481, 8.355], [1.685, 6.778, 5.956], [5.495, 0.101, 11.971], [6.245, 9.352, 9.74], [1.748, 7.185, 12.699], [8.206, 0.493, 6.44], [6.148, 6.028, 7.887], [1.919, 3.756, 14.522], [6.993, 0.261, 7.535], [1.596, 2.225, 15.024], [2.592, 7.938, 11.58], [1.627, 2.932, 8.484], [8.802, 3.104, 6.963], [8.503, 2.772, 11.042], [5.395, 8.51, 7.468], [6.852, 3.969, 9.389], [9.628, 4.981, 11.664], [3.25, 6.687, 10.705], [9.749, 0.4, 6.954], [2.838, 5.842, 6.61], [1.999, 2.86, 10.045], [9.694, 6.125, 10.504], [7.985, 6.984, 14.135], [6.639, 9.308, 8.204], [1.596, 1.596, 6.264], [9.872, 3.347, 11.73], [2.412, 4.269, 6.324], [5.392, 6.303, 14.447], [6.65, 1.389, 10.09], [9.667, 7.594, 5.961], [8.064, 9.692, 5.445], [2.329, 5.772, 9.706], [0.899, 9.18, 9.206], [7.376, 5.182, 8.456], [8.543, 5.929, 9.357], [2.303, 3.738, 12.928], [2.747, 4.317, 10.258], [4.922, 6.639, 22.352], [4.592, 8.389, 24.163], [3.443, 10.139, 23.737], [7.401, 4.889, 24.117], [0.861, 4.961, 20.58], [9.845, 8.392, 24.16], [7.444, 10.143, 22.158], [0.853, 4.923, 14.908], [0.78, 1.39, 22.631], [10.036, 7.108, 16.312], [6.036, 4.889, 22.639], [10.112, 2.862, 19.227], [3.446, 3.139, 23.735], [2.149, 4.895, 24.113], [3.387, 4.499, 19.793], [7.449, 6.633, 22.156], [9.25, 4.549, 17.141], [6.795, 10.284, 20.018], [4.92, 3.139, 22.344], [4.918, 10.142, 22.353], [10.171, 6.643, 22.347], [2.147, 1.39, 24.103], [9.844, 4.895, 24.164], [2.678, 10.591, 19.849], [4.971, 7.242, 18.581], [8.7, 6.64, 23.74], [6.034, 1.392, 22.642], [9.842, 1.385, 24.159], [8.698, 3.14, 23.745], [0.869, 9.334, 15.259], [2.194, 3.143, 22.151], [5.0, 3.285, 19.526], [8.705, 8.344, 17.208], [7.45, 3.14, 22.159], [2.454, 6.844, 16.649], [10.17, 3.144, 22.355], [1.08, 1.266, 20.482], [10.065, 0.885, 18.53], [10.164, 10.14, 22.342], [7.403, 8.389, 24.109], [0.593, 5.325, 16.928], [2.194, 10.137, 22.15], [2.198, 6.639, 22.151], [1.675, 3.273, 19.727], [6.725, 6.562, 19.693], [4.589, 1.394, 24.163], [10.032, 6.56, 20.109], [3.446, 6.638, 23.738], [6.851, 5.632, 17.861], [8.358, 3.086, 20.192], [5.249, 9.2, 17.484], [4.822, 10.227, 19.197], [3.408, 4.171, 15.126], [8.897, 1.243, 16.896], [0.785, 4.894, 22.636], [7.24, 9.474, 18.258], [2.151, 8.392, 24.107], [8.526, 7.374, 19.042], [8.58, 5.06, 20.252], [8.698, 10.139, 23.739], [7.4, 1.394, 24.118], [1.74, 8.702, 16.995], [6.315, 8.378, 20.594], [4.591, 4.885, 24.158], [0.784, 8.393, 22.632], [6.032, 8.391, 22.639], [2.491, 8.866, 18.949], [6.148, 1.705, 20.496], [1.613, 0.72, 18.05], [5.949, 4.861, 20.496], [8.59, 0.853, 19.88], [10.223, 9.387, 17.896], [4.699, 5.622, 16.674], [3.893, 1.994, 12.549], [3.94, 5.417, 12.945], [10.21, 0.704, 14.518], [7.456, 3.57, 13.876], [2.782, 6.746, 19.868], [5.413, 3.685, 12.756], [5.985, 8.79, 13.81], [3.403, 1.974, 19.459], [6.093, 0.391, 16.469], [3.51, 9.687, 16.636], [10.361, 7.513, 14.072], [3.236, 1.87, 16.782], [4.714, 3.456, 17.602], [1.689, 3.762, 17.715], [9.773, 2.856, 13.238], [0.782, 6.461, 18.572], [9.405, 7.515, 11.316], [7.279, 3.21, 18.523], [0.663, 8.119, 20.629]]}, "notes_on_the_results": {"known_limit": "Where our DFT code holds a lanthanide's 4f shell in the core, it uses pslibrary's PAW files with an added f projector. That projector was set by agreement with VASP, so a repeat in VASP isn't wholly independent. "}, "run_times": ["melt and quench of 2 cells with the learned potential PET-MAD, 64 runs (164 atoms): 2,869 to 5,592 s each on 4 vCPUs (AMD EPYC, Intel Xeon).", "r²SCAN relaxation in our DFT code, 127 runs (164 atoms): 146 to 1,504 s each on 16 vCPUs (AMD EPYC, Intel Xeon).", "HSE06 single point in our DFT code, 4 runs (164 atoms): 504 to 680 s each on 16 vCPUs (AMD EPYC, Intel Xeon)."]}